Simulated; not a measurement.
{"formula": "RbKPdAs", "space_group": "Ama2", "property": "relaxed structure and formation energy", "method": {"name": "r²SCAN+rVV10", "program": "dft", "known_error": "On compounds with a large volume per atom in our tests, it missed measured formation enthalpies by 0.06 eV per atom and volumes by 1.7% on average. Its competing phases and elements may have used any of our builds. Put on one zero, their energies agreed within 0.13 meV per atom in nine of ten, but about one magnetic run in fifty ended in another state."}, "notes": ["A learned potential took the relaxation's first steps, and DFT finished it. No distortion of lower symmetry was looked for, except any that an order of spins or orbitals brings, so the crystal may be unstable against one.", "The hull is built from a list of measured and predicted phases of these elements, in the same method. Most of those were relaxed by a learned potential and then loosely by DFT, which in a few left the potential's cell as it was.", "In our tests the cohesive energies of 22 transition metals missed by 0.4 eV per atom on average, and a compound carries its elements' errors in proportion.", "The states at the Fermi level are averaged over about 0.1 eV.", "r²SCAN+rVV10 can give a metal moments that are too large, or that the real one lacks, and can choose the wrong order."], "caution": "Some of these results are doubtful; see the notes after them.", "structure": {"cell": {"a": 5.816, "b": 7.82, "c": 10.07}, "sites": [["Rb", "4b", 0.25, 0.1483, 0], ["K", "4b", 0.25, 0.1511, 0.3413], ["Pd", "4a", 0, 0, 0.6656], ["As", "4b", 0.25, 0.2492, 0.6718]], "relaxed_in": "r²SCAN+rVV10", "before_relaxation": {"source": "a calculated one from the Open Quantum Materials Database", "space_group": "Ama2", "cell": {"a": 5.961, "b": 7.845, "c": 10.293}, "sites": [["Rb", "4b", 0.25, 0.1476, 0], ["K", "4b", 0.25, 0.1499, 0.3434], ["Pd", "4a", 0, 0, 0.6573], ["As", "4b", 0.25, 0.2471, 0.6746]]}}, "values": {"formation_energy_eV_per_atom": -0.459, "energy_above_hull_meV_per_atom": 5, "cohesive_energy_eV_per_atom": 2.77, "band_gap_eV": 0.0, "states_at_fermi_level_per_eV_per_atom": 0.31, "unenhanced_sommerfeld_coefficient_mJ_per_K2_per_mol_of_atoms": 0.73, "density_g_per_cm3": 4.44, "volume_Å3_per_atom": 28.63, "magnetic_order": "ferromagnetic", "kind_of_order_is_decided_in_this_method": false, "net_moment_μB_per_formula_unit": 0.52, "dimensions_of_bonding": 3, "is_polar": true, "nearest_neighbours_Å": {"Pd–As": 2.43, "Rb–As": 3.4, "K–As": 3.42}, "neighbours": {"Rb": "4 As (1 at 3.40, 2 at 3.48 and 1 at 3.57 Å), 1 K at 3.44 Å and 2 Pd at 3.53 Å [RbAs₄, with angles of 88, 113, 115 and 132°]", "K": "4 As (1 at 3.42, 2 at 3.46 and 1 at 3.58 Å), 1 Rb at 3.44 Å and 2 Pd at 3.56 Å [KAs₄, with angles of 88, 114, 115 and 131°]", "Pd": "2 As at 2.43 Å (177° apart) and 2 Pd at 2.91 Å", "As": "2 Pd at 2.43 Å (73° apart), 4 Rb (1 at 3.40, 2 at 3.48 and 1 at 3.57 Å) and 4 K (1 at 3.42, 2 at 3.46 and 1 at 3.58 Å)"}, "shortest_distances_of_other_pairs_Å": {"Rb–Rb": 3.72, "K–K": 3.75}, "lowest_mixture_of_other_formulas": [{"formula": "K2PdAs", "space_group": "P2_1/m", "share_of_atoms": 0.5, "formation_energy_eV_per_atom": -0.479, "structure_is_from": "OQMD"}, {"formula": "Rb2PdAs", "space_group": "Cmcm", "share_of_atoms": 0.5, "formation_energy_eV_per_atom": -0.449, "structure_is_from": "Alexandria"}], "energy_above_that_mixture_meV_per_atom": 5}, "notes_on_the_results": {"notes": ["The formation energy is relative to bcc Rb, bcc K, fcc Pd (ferromagnetic in r²SCAN+rVV10, unlike the real metal; the moments lower that metal by about 10 meV per Pd atom) and grey As.", "Another structure of this formula, one from OQMD in space group P2_1/m, lies 4 meV per atom below the crystal, which counts as a tie, and has nearly the same volume.", "The magnetic order is undecided, since a rougher run with opposed spins, which are slight within the atomic spheres, ended near or below parallel spins and wasn't followed up."]}, "run_times": {"relaxation_and_ground_state": ["The learned potential PET-MAD, first guess at the structure, which DFT may not use (8 atoms): 11 s on 4 vCPUs (AMD EPYC).", "r²SCAN+rVV10 single point, 6 runs (8 atoms): from 14 s (144 k-points, light settings) to 30 s (150 k-points, spin-polarised, light settings) on 4 vCPUs (Intel Xeon), summing to 2.4 min.", "r²SCAN+rVV10 single point, 13 runs: from 7 s (8 atoms, 420 k-points) to 32 s (16 atoms, 96 k-points, spin-polarised, light settings) on 16 vCPUs, summing to 3.8 min.", "r²SCAN+rVV10 relaxation, 5 runs: from 11 s (8 atoms, 180 k-points, spin-polarised, 5 steps) to 77 s (16 atoms, 96 k-points, spin-polarised, 5 steps) on 16 vCPUs, summing to 2.9 min.", "r²SCAN+rVV10 single point with band energies (8 atoms, 480 k-points, bands at 197 k-points, spin-polarised): 94 s on 16 vCPUs (Intel Xeon).", "Together these used 2.4 vCPU-hours."]}}